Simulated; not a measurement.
{"formula": "ZrTiFe4", "space_group": "F-43m", "property": "Bader charges", "method": {"name": "r²SCAN, with Bader's analysis of the density", "program": "our DFT code", "known_error": "In our tests on over 100 crystals, our DFT code's and VASP's mean charges of an element differed by 0.01 e in the median, and by about 0.3 e at most, in perchlorates, where our DFT code's match a calculation with all the electrons."}, "notes": ["A Bader charge is not an oxidation state: in a salt it's usually smaller, and in an alloy it also counts how the atoms share the space.", "Our own script averages the atoms' charges, and gives any maximum of the density on a bond between two like atoms of a non-metal or metalloid to those atoms.", "Electrons between the atoms, as in an electride, count as an atom's unless the density has a maximum there.", "The remaining notes are on the crystal's structure and ground state.", "r²SCAN can give a metal moments that are too large, or that the real one lacks, and can choose the wrong order."], "caution": "The crystal's structure or ground state is in some doubt; see the notes after the results.", "values": {"mean_charges_e": {"Zr": 1.37, "Ti": 1.21, "Fe": -0.65}, "mean_basin_volumes_Å3": {"Zr": 14.2, "Ti": 11.4, "Fe": 14.8}}, "structure": {"cell": {"a": 6.97}, "sites": [["Zr", "4a", 0, 0, 0], ["Ti", "4c", 0.25, 0.25, 0.25], ["Fe", "16e", 0.6247, 0.6247, 0.6247]], "relaxed_in": "r²SCAN", "starting_structure": "a calculated one from the Alexandria database"}, "ground_state": {"method": "r²SCAN", "program": "our DFT code", "energy_above_hull_meV_per_atom": 0, "magnetic_order": "ferrimagnetic"}, "notes_on_the_results": {"notes": ["The remaining notes are on the crystal's structure and ground state.", "Learned potentials relaxed some other structures of this formula and put them higher, and DFT didn't calculate them, so one may still be lower."]}, "run_times": {"this_property": ["Our DFT code, r²SCAN single point with Bader charges (6 atoms, 1,024 k-points, spin-polarised): 29 s on 4 vCPUs (AMD EPYC)."]}}